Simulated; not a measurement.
{"material": "amorphous Ga₅₀Ge₃₀W₂₀ oxide", "nominal_atomic_percent": {"Ga": 16.95, "Ge": 10.17, "O": 66.1, "W": 6.78}, "how_its_cells_were_made": "The learned potential PET-MAD-S 1.6 cooled 6 melts of about 100 atoms (starting temperature 3300 to 3900 K) at 73 to 86 K/ps, with its pressure corrected to DFT's, to 45% of their starting temperature, and then to 300 K in a few ps. VASP, in r²SCAN+rVV10 without spin, then relaxed each glass's atoms and volume at 0 K. Springs kept the hot anions from pairing. So fast a quench leaves more disorder than a real glass has, and the composition may really crystallise or unmix.", "cell": "Number 6 of 6. One cell's values scatter about the glass's.", "atoms_in_the_cell": {"Ga": 18, "Ge": 10, "O": 68, "W": 7}, "structure": {"method": "A learned potential's quench, last relaxed in r²SCAN+rVV10 by our DFT code.", "cubic_cell_side_angstrom": 11.66, "positions_angstrom": {"Ga": [[8.22, 4.35, 10.08], [2.56, 9.34, 8.58], [7.77, 6.75, 6.04], [2.2, 5.0, 5.02], [7.03, 1.73, 2.75], [5.03, 4.65, 10.44], [10.57, 2.89, 0.71], [9.9, 1.8, 9.68], [10.16, 0.4, 7.14], [0.17, 8.44, 11.04], [11.55, 6.79, 4.19], [2.4, 6.37, 2.09], [6.82, 5.72, 1.11], [3.77, 9.31, 2.62], [9.83, 9.58, 1.26], [4.95, 4.97, 3.42], [3.84, 3.56, 1.15], [4.78, 7.78, 0.22]], "Ge": [[0.55, 11.26, 10.56], [2.6, 6.69, 10.07], [1.15, 4.56, 11.41], [7.8, 11.37, 8.86], [7.52, 2.39, 7.44], [8.42, 0.54, 0.4], [3.36, 0.19, 0.43], [3.96, 1.61, 3.23], [7.6, 4.0, 4.73], [4.95, 10.46, 9.88]], "O": [[1.46, 3.29, 5.0], [1.83, 0.48, 11.33], [10.62, 10.44, 2.74], [9.26, 10.77, 8.14], [1.73, 7.53, 11.35], [4.32, 9.14, 10.83], [11.2, 1.5, 3.77], [8.69, 5.85, 0.93], [2.61, 0.94, 4.04], [3.88, 3.37, 3.13], [2.73, 9.08, 4.13], [5.71, 2.97, 6.97], [6.73, 6.23, 3.06], [4.65, 4.86, 8.69], [7.2, 8.04, 4.85], [10.53, 4.23, 1.95], [8.91, 7.58, 7.22], [3.27, 5.82, 3.68], [3.56, 4.86, 6.24], [2.78, 7.53, 8.6], [6.32, 6.08, 6.97], [9.3, 5.65, 9.37], [8.4, 0.75, 10.24], [2.35, 4.8, 1.07], [8.43, 10.5, 0.58], [3.95, 10.46, 8.47], [11.54, 8.58, 4.76], [2.7, 1.51, 6.67], [11.31, 0.68, 9.55], [3.61, 1.63, 1.46], [4.13, 3.28, 11.07], [3.6, 7.72, 1.7], [8.43, 0.62, 3.26], [8.58, 5.32, 5.29], [7.41, 3.65, 8.65], [6.91, 0.79, 7.82], [6.65, 10.27, 9.53], [10.0, 1.18, 0.9], [8.45, 8.7, 2.48], [5.57, 9.28, 3.01], [4.7, 0.16, 10.98], [7.99, 2.61, 5.74], [10.54, 7.91, 0.77], [1.87, 5.09, 9.91], [1.21, 9.86, 9.71], [0.87, 6.1, 5.47], [7.09, 1.49, 0.95], [7.57, 3.45, 3.08], [11.46, 5.66, 0.03], [9.98, 6.55, 3.27], [5.87, 4.52, 4.94], [0.55, 2.96, 11.55], [11.3, 10.17, 11.64], [8.18, 8.11, 9.99], [5.21, 4.86, 1.59], [6.38, 7.56, 1.02], [9.81, 11.31, 5.46], [10.98, 7.95, 9.45], [4.19, 6.33, 10.88], [1.75, 9.37, 6.87], [0.89, 11.19, 4.96], [9.35, 1.93, 7.91], [0.65, 6.59, 2.49], [0.05, 1.26, 6.62], [3.2, 10.7, 1.71], [6.77, 4.98, 11.01], [9.53, 3.23, 10.77], [5.55, 1.05, 3.56]], "W": [[10.36, 6.03, 1.55], [5.16, 4.67, 7.0], [10.08, 0.16, 3.77], [6.92, 8.08, 3.06], [1.34, 9.52, 5.18], [9.34, 7.39, 8.98], [1.48, 1.56, 5.5]]}}, "density": {"method": "The volume that VASP's r²SCAN+rVV10 gave after the learned potential's quench.", "known_error": "It was 4% from the measured density (root mean square) in 45 oxide glasses and dense films.", "g_per_cm3": 4.56}, "thermal_conductivity": {"method": "Calculated by the harmonic theory of Allen and Feldman, in r²SCAN+rVV10 without spin, by our plane-wave PAW DFT code. That relaxed the cell's atoms again at its volume, to 0.003 eV/Å, and found its force constants by perturbation theory, at 500 eV and Γ. They were interpolated to 4×4×4 wavevectors, with the long-ranged forces of the Born charges. A mode's diffusivity sums its couplings to the others by the heat flux, and we gave that sum's delta function a Gaussian's standard deviation of 1 meV, which is four spacings of the lower half of the modes. The modes have Bose–Einstein statistics, and the structure is frozen at every temperature. Anharmonicity, the long free paths of sound waves, any electrons' heat and a film's interfaces are left out.", "known_error": "It usually reads low, and it failed its check on films. For about 55 bulk oxide glasses at room temperature, it gave a median 0.8 of the measured value, and 0.65 to 1.1 for eight in ten. About a quarter of those were measured as diffusivities, which we multiplied by our own heat capacities. For 19 oxide and nitride films the median was 0.8 too, but that range was 0.5 to 1.6, and it predicted the changes between one laboratory's films no better than assuming none. In–Zn and In–Ga–Zn oxides read 0.45 to 0.75, and no oxide of Hf or Zr could be checked. Other temperatures are nearly unchecked, and the cold values can be much lower still, as Si₃N₄'s was at 100 K.", "at_300_k_w_per_m_k": 0.526, "along_x_y_and_z_at_300_k_w_per_m_k": [0.572, 0.474, 0.533], "by_temperature_w_per_m_k": {"100 K": 0.333, "150 K": 0.416, "200 K": 0.466, "250 K": 0.501, "300 K": 0.526, "400 K": 0.56, "500 K": 0.58, "600 K": 0.593}}, "dielectric_response": {"method": "Perturbation theory in r²SCAN+rVV10 by our DFT code, on a shifted 2×2×2 mesh, with the ions' part from the harmonic modes at Γ. One soft mode can dominate that part in a cell.", "known_error": "These weren't themselves checked against measurements. In 356 oxide cells both constants were a median 2% above those of a method in VASP, whose static constant erred by about 25% against measured oxides. That one was 1.6 to 1.8 times too high for five of nine films with much La or Zr, and only 0.4 to 0.6 of the four highest measured constants, those of Nb₂O₅, SrTa₂O₆, LaLuO₃ and a bismuth borate.", "electronic_dielectric_constant": 2.97, "static_dielectric_constant": 7.92, "mean_born_charges_e": {"Ga": 3.03, "Ge": 3.31, "O": -1.76, "W": 4.6}}, "run_times": ["r²SCAN+rVV10 relaxation, perturbation theory with a field and Allen–Feldman sums in our DFT code (103 atoms): 713 s on 16 vCPUs (AMD EPYC)."]}